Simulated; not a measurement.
{"formula": "La2Mg3Ga2", "space_group": "C2/m", "property": "optical response and colour of a metal", "method": {"name": "r²SCAN", "program": "dft", "known_error": "In our tests on 21 metals, its reflectance near 633 nm missed the measured one by 4 percentage points in the median, but by 19 to 28 in copper, TiN and AuAl₂, and in an earlier test by 38 in VN."}, "notes": ["The spectrum is that of independent particles, without local fields or spin–orbit coupling. The free electrons' damping isn't calculated, but taken as 0.1 eV. The transitions between bands are smeared by 0.1 eV, and their lifetimes, which would smooth peaks and dips, are left out.", "A reflectance is a flat surface's at normal incidence, and the colour is that of its mirror reflection in daylight. They and ε are means over polarisations. The film is free-standing and has that mean ε, and the sunlight is AM1.5G. The sphere is far smaller than the wavelength, and a value for a range is a mean over photon energy.", "r²SCAN misplaces the f levels of La, so the transitions from or to them are unreliable.", "The lowest plasmon is taken as the first energy at which ε₁ rises through zero with an ε₂ under 2, or under 5 if that zero is sharp. The strongest peak of energy loss can lie far higher. Over 8 eV ε₁ often grazes zero, so the plasmon can be many eV wide, and another zero could have counted. Its energy hasn't been tested against measurement."], "values": {"unscreened_plasma_energy_of_free_electrons_eV": 3.32, "least_unscreened_plasma_energy_over_polarisations_eV": 2.46, "polarisation_of_plasmon_and_onset": "in the direction in which the crystal conducts best", "lowest_plasmon_eV": 11.79, "interband_onset_eV": null, "reflectance_percent": {"450 nm": 59, "550 nm": 62, "633 nm": 60, "650 nm": 60}, "permittivity_at_633_nm": {"ε1": -4.0, "ε2": 25}, "interband_ε2": {"0.5 eV": 57, "0.75 eV": 41, "1 eV": 32, "1.25 eV": 28, "1.5 eV": 27, "2 eV": 24, "3 eV": 10, "5 eV": 5.9}, "plasmonic_quality_−ε1/ε2_at_633_nm": 0.16, "colour_CIELAB": {"L*": 83, "a*": -3, "b*": 2, "C*": 4}, "sunlight_absorbed_by_an_opaque_piece_percent": 39, "daylight_through_a_10_nm_film_percent": 20, "width_of_hyperbolic_range_eV": 0.0, "absorption_of_a_small_sphere_in_water_um2_per_um3": {"400 to 700 nm": 17, "700 to 1350 nm": 4.6}, "mean_interband_ε2_from_800_to_2500_nm": 35}, "structure": {"cell": {"a": 11.015, "b": 4.598, "c": 7.202, "beta": 101.61}, "sites": [["La", "4i", 0.3822, 0, 0.6261], ["Mg", "2a", 0, 0, 0], ["Mg", "4i", 0.3109, 0, 0.1215], ["Ga", "4i", 0.0993, 0, 0.6767]], "relaxed_in": "r²SCAN", "starting_structure": "a calculated one from the Alexandria database"}, "ground_state": {"method": "r²SCAN", "program": "dft", "energy_above_hull_meV_per_atom": 83, "magnetic_order": "none"}, "notes_on_the_results": {"notes": ["The free electrons' plasma energy is 3.32 eV (4.1 at 42° from a, 3.2 along b and 2.5 at 30° from c). The plasmon is given for light polarised in the direction in which the crystal conducts best. With the transitions between bands, the lowest plasmon lies at 11.79 eV, where that polarisation's ε₁ rises through zero and ε₂, with the free electrons' part, is 0.29.", "For light polarised in the direction in which the crystal conducts best, the ε₂ of the transitions between bands is already over 1 at 0.3 eV, the lowest energy that is looked at, so no onset is given. A clear window, in which it stays under 1 just above the plasmon, is looked for only where the plasmon lies under 5 eV.", "At 633 nm, depending on the polarisation, the reflectance runs from 57 to 64%, a contrast of 6 points by the unrounded values.", "The absorption of a small sphere of it in water has no strong, clear peak between 0.5 and 5 eV, but rises to 85 μm² per μm³ by 5 eV. The sphere's plasmon needs ε₁ near −3.5 and a small ε₂.", "From 0.3 eV, the lowest energy that is looked at, to 1.77 eV, ε₁ is negative for one polarisation and positive for another. But to count as hyperbolic it has to be larger in size than ε₂ in both, and no such range is 0.05 eV wide. Within that stretch it comes nearest at 1.19 eV, where ε is −10 + 30i at 43° from c and 9.7 + 29i at 31° from a."]}, "run_times": {"this_property": ["r²SCAN single point with independent-particle optics (7 atoms, 360 k-points, 180-point k-mesh for the optics, 114 bands, k·p interpolation between the k-points): 1.9 min on 4 vCPUs (AMD EPYC)."]}}